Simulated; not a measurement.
{"formula": "CaLaIr2Al", "space_group": "Imm2", "property": "electric field gradients and quadrupole couplings", "method": {"name": "r²SCAN", "program": "dft", "known_error": "These runs use's own PAW data, which differ from the ground state's."}, "notes": ["The gradients are for atoms at rest. Vzz is the tensor's principal value of largest size. A coupling is the size of eQVzz/h, for the isotope's tabulated quadrupole moment Q (Stone, IAEA, INDC(NDS)-0833, 2021).", "Spin–orbit coupling is left out, which can move the gradients at and beside Ir. In our tests it moved some heavy elements' by next to nothing, and Bi's in Bi₂Se₃ by over half."], "caution": "Some of these results are doubtful; see the notes after them.", "values": {"sites": {"Ca": {"Vzz_1e21_V_per_m2": -3.27, "asymmetry": 0.43, "isotope": "43Ca", "quadrupole_coupling_size_MHz": 3.23, "highest_NQR_line_MHz": 0.678}, "La": {"Vzz_1e21_V_per_m2": -12.3, "asymmetry": 0.42, "isotope": "139La", "quadrupole_coupling_size_MHz": 61.5, "highest_NQR_line_MHz": 12.9}, "Ir": {"Vzz_1e21_V_per_m2": -38.9, "asymmetry": 0.56, "Vzz_axis": "at 54° to its shortest bond (to Al)", "isotope": "191Ir", "quadrupole_coupling_size_MHz": 767, "highest_NQR_line_MHz": 403}, "Al": {"Vzz_1e21_V_per_m2": 4.92, "asymmetry": 0.41, "isotope": "27Al", "quadrupole_coupling_size_MHz": 17.5, "highest_NQR_line_MHz": 5.08}}}, "structure": {"cell": {"a": 4.039, "b": 5.865, "c": 9.021}, "sites": [["Ca", "2a", 0, 0, 0], ["La", "2a", 0, 0, 0.3937], ["Ir", "4d", 0, 0.2572, 0.7018], ["Al", "2b", 0, 0.5, 0.2008]], "relaxed_in": "r²SCAN", "starting_structure": "a calculated one from the Open Quantum Materials Database"}, "ground_state": {"method": "r²SCAN", "program": "dft", "energy_above_hull_meV_per_atom": 0, "magnetic_order": "none"}, "notes_on_the_results": {"notes": ["By Löwdin's projections in the DFT code, Ir's d orbitals hold 8.20 electrons, and dxy + dx²−y² − (dxz + dyz)/2 − dz² is +0.10, with z along the axis of Vzz. These counts move charge from anions to cations, so they compare only between sites with like neighbours, and to about 0.03 electron. A positive imbalance makes Vzz more positive, but uneven p orbitals, which aren't counted, often outweigh it.", "The gradient at Ir is less sure than the known error says.", "At Ca, La and Al, a coarser mesh of k-points may change the gradient by up to a quarter, or by 0.04 × 10²¹ V/m² where it is small."]}, "run_times": {"this_property": ["r²SCAN single point with electric field gradients (5 atoms, 3,645 k-points): 2.7 min on 4 vCPUs (Intel Xeon).", "r²SCAN single point with electric field gradients on a coarser k-mesh as a check (5 atoms, 1,728 k-points): 57 s on 4 vCPUs (Intel Xeon).", "r²SCAN single point (5 atoms, 864 k-points): 31 s on 4 vCPUs (AMD EPYC).", "Together these used 17 vCPU-minutes."]}}